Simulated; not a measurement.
{"subject": "A step of wet etching: the Si–N bond of Si(NHSiH₃)₃–NH₂, attacked in water by water, helped by NH₄⁺, with 3 further water molecules", "context": "The cluster is a free molecule that stands for one site of silicon nitride, with no lattice to hold it. The etchant is met in ammonium salts. Clusters and etchants are crossed systematically, so this needn't be a workable etch, and one step's rate isn't a film's etch rate.", "cluster_smiles": "[SiH3]N[Si:1](N[SiH3])(N[SiH3])[NH2:2]", "etchant_smiles": "[OH2:3].[NH4+]", "numbered_atoms": "1 is the centre, 2 leaves it, and 3 or an atom like it attacks. Protons on N, O, S and halogens are free to move, so the names are of the starting forms.", "total_charge": 1, "method": {"search": "A learned potential (OrbMol-v2), with a correction for the solvent that we fitted to DFT, searched at random for the complexes, intermediates and saddles, with protons passing directly or by way of the other molecules. It kept only paths on which the named etchant breaks the named bond, though a water may bind the centre too, and which leave the cluster's other bonds whole. So an attack by another of the molecules, on another bond or on a capping group may be faster. Most of that search ran on a quicker network that we taught to copy the potential, which then refined the lowest. All structures are closed shells, so no path by way of radicals, or of the solid's own electrons and holes, was searched.", "structures_and_vibrations": "B3LYP-D4 in PySCF, in a C-PCM continuum of water with SMD's radii (but at least 2 Å for metals), then converged the lowest candidates, followed each saddle downhill to both its ends by relaxations in short steps, and gave the vibrations, by differences of its forces. Its basis is def2-SVP on H to F, and def2-TZVP on heavier atoms without the main groups' f functions, with diffuse functions on N, chalcogens and halogens. Every structure, vibration and energy here is from DFT or beyond. ", "energies": "Final energies are single points by PySCF, in the def2-TZVPD basis with density fitting, in SMD's continuum of water at 25 °C, with SMD18's radii for Br and I and at least 2 Å for each metal. Elements past Kr have def2's scalar-relativistic core potentials, and there is no other relativity, no spin–orbit coupling and no counterpoise correction. The second continuum is C-PCM, with 1.2 times the van der Waals radii (1.32 Å for H, and at least 2.4 Å for metals) and no surface tensions. The values in a vacuum are on the same structures. There most ions with two or more negative charges don't bind their last electrons, which only the basis holds in. CCSD(T) is a composite estimate of its basis limit in a vacuum, with ωB97M-V's solvation energy added: Hartree–Fock in quadruple zeta, MP2's correlation extrapolated from triple and quadruple zeta (both by PySCF), and Psi4's DLPNO-CCSD(T) less its local MP2 in triple zeta, with its normal cut-offs, but for a tight one on pairs and looser ones on triples. The bases are jun-cc-pV(n+d)Z for H, B to F and Al to Cl, cc-pwCVnZ for the d block, and aug-cc-pwCVnZ less its highest diffuse shell for the heavier p block, with core potentials from Cu on. The d block's outer cores and the heavier p block's d shells are correlated, and other cores are frozen. On 14 small reactions of ours, the local approximation was 0.014 eV (0.6% of their mean size) from canonical CCSD(T) on average, and at most 0.04 eV (3%), and bound every complex a little too weakly.", "charges_and_bond_orders": "Charges, Wiberg's bond orders (both in intrinsic atomic orbitals) and frontier levels are ωB97M-V's in SMD. Atoms are numbered by their lines in that point's own structure, and angles are in degrees.", "free_energies": "A free energy adds to each method's energy the zero-point and thermal terms of a rigid rotor and harmonic oscillator, with Grimme's free-rotor entropy for soft modes, at 1 mol/L. Each state is the lowest arrangement that was found for it, with no symmetry number or entropy of conformers, so values are for one bond. Changes of conformer and of hydrogen bonds, the moves of protons away from an intermediate's centre or within the reactants' and products' complexes, and a metal's uptake of water are all taken to be fast.", "barriers_and_rates": "The barrier is the largest rise in free energy along the path, from the separate reactants, their complex, or any intermediate that is reached before that rise's top. B3LYP-D4, with estimated thermal terms, judges which minima off the path are so reached. But where such a minimum seemed deep enough to raise the barrier, and its way in lay within about 30 kJ/mol of that top, ωB97M-V at 25 °C settles it for all methods. Every method's barrier is along the path that is lowest by ωB97M-V, which needn't be its own lowest. Rates are Eyring's, with no tunnelling or recrossing. The continuum is that of pure water at 25 °C at every temperature, which is a rough stand-in for a hot or concentrated bath, and its own entropy is counted in the energy. Bringing molecules together costs a gas's entropy here, so a barrier from the separate reactants probably grows too fast with temperature, by roughly 15 kJ/mol in 100 K, and these rates give no reliable activation energy."}, "known_errors": "These calculations missed their check against measurements, in every method. On 31 measured rates of molecules in water, ωB97M-V's barriers are 13 kJ/mol (17%) off on average, which is over a hundredfold in rate. It orders 49 of 53 clearly different pairs of molecules' rates rightly, but its differences are about as far off as the measured ones are large. Against 19 etch rates of Si, Ge and their compounds, each taken as one site's barrier, it's 27 kJ/mol (30%) off, and orders only 16 of 21 clear pairs rightly, so it doesn't predict selectivities. Its 22 activation energies are 30 kJ/mol (51%) too low on average. No molecule tested an oxidation, fluoride's attack on Si, or any bond of Si or Ge but Si–O, and nothing tested HfO₂, ZrO₂, a low-k film or any III–V compound but AlN. For Si–N bonds, ωB97M-V's barriers are 38 kJ/mol (40%) too low on average against six etch rates of silicon nitride, and they wrongly make it faster than silica in dilute HF. Water's own path also runs in such a bath, so a barrier above water's doesn't mean that this etchant slows the step. In our own tests, three new searches in place of the one, with an earlier and less thorough way of following them up, moved 102 barriers by 4 kJ/mol (6%) on average, 13 of them by over 10, and by at most 26. Converging and vibrating the structures again in a triple-zeta basis on every atom moved 21 smaller cases' barriers by 1.2 kJ/mol (1.4%) on average, and by at most 4. The forces leave out the grid's response. Adding it, on a finer grid, moved 34 structures' free energies by 0.3 kJ/mol on average (0.4% of a typical barrier), and by at most 3.", "separate_reactants": {"about": "The zero of every level is the cluster alone at 1 mol/L, and the etchant together with its waters at 1 mol/L, each in the continuum. The etchant's waters are arranged as in a further search, for forms with fewer hydrogen bonds, whose softer vibrations lower the free energy. ", "cluster": {"centre": "Si2", "centre's_charge": 1.76, "centre's_neighbours": [{"atoms": "Si2–N1", "group": "NH₂, which leaves", "length_ang": 1.716, "bond_order": 0.82, "charge": -1.05, "hydrogen_bonds_accepted": 0}, {"atoms": "Si2–N3", "group": "NH(Si)", "length_ang": 1.729, "bond_order": 0.73, "charge": -1.2, "hydrogen_bonds_accepted": 0, "angle_from_the_leaving_atom": 116}, {"atoms": "Si2–N5", "group": "NH(Si)", "length_ang": 1.72, "bond_order": 0.76, "charge": -1.19, "hydrogen_bonds_accepted": 0, "angle_from_the_leaving_atom": 109}, {"atoms": "Si2–N7", "group": "NH(Si)", "length_ang": 1.724, "bond_order": 0.75, "charge": -1.2, "hydrogen_bonds_accepted": 0, "angle_from_the_leaving_atom": 110}], "highest_filled_eV": -9.426, "lowest_empty_eV": 0.859}, "etchant_with_its_waters": {"molecules": "NH₄⁺ + 4 H₂O", "highest_filled_eV": -11.827, "imaginary_modes_counted_as_real_per_cm": ["42i", "26i", "24i"]}}, "mechanism": "associative: the centre takes a new group, and the bond breaks afterwards", "lowest_path_found": [{"point": "the reactants' complex", "molecules": "Si₄H₁₄N₄ + NH₄⁺ + 4 H₂O", "free_energy_at_25_C_kJ_per_mol": {"ωB97M-V": 30.2, "PBE0-D3(BJ)": 18.4, "r²SCAN-D4": 17.4, "LC-ωPBE-D3(BJ)": 28.1, "ωB97M-V in C-PCM": 31.1}, "energy_without_thermal_terms_by_ωB97M-V_kJ_per_mol": -54.6, "centre": "Si3", "centre's_charge": 1.75, "centre's_neighbours": [{"atoms": "Si3–N8", "group": "NH₂, which leaves", "length_ang": 1.737, "bond_order": 0.76, "charge": -1.0, "hydrogen_bonds_accepted": 1}, {"atoms": "Si3–N2", "group": "NH(Si)", "length_ang": 1.714, "bond_order": 0.78, "charge": -1.19, "hydrogen_bonds_accepted": 0, "angle_from_the_leaving_atom": 108}, {"atoms": "Si3–N4", "group": "NH(Si)", "length_ang": 1.721, "bond_order": 0.76, "charge": -1.19, "hydrogen_bonds_accepted": 0, "angle_from_the_leaving_atom": 109}, {"atoms": "Si3–N6", "group": "NH(Si)", "length_ang": 1.722, "bond_order": 0.76, "charge": -1.19, "hydrogen_bonds_accepted": 0, "angle_from_the_leaving_atom": 115}], "imaginary_modes_counted_as_real_per_cm": ["4i"]}, {"point": "saddle 1", "what": "Between the two ends of its descents, Si3–O13 forms and H39 moves from O13 to N10.", "unstable_mode_per_cm": "39, which isn't imaginary", "that_mode_mostly_changes": ["Si3–O13"], "free_energy_at_25_C_kJ_per_mol": {"ωB97M-V": 64.9, "PBE0-D3(BJ)": 62.4, "r²SCAN-D4": 57.0, "LC-ωPBE-D3(BJ)": 64.9, "ωB97M-V in C-PCM": 70.5}, "energy_without_thermal_terms_by_ωB97M-V_kJ_per_mol": -30.2, "centre": "Si3", "centre's_charge": 1.74, "centre's_neighbours": [{"atoms": "Si3–N8", "group": "NH₃, which leaves", "length_ang": 1.872, "bond_order": 0.54, "charge": -0.78, "hydrogen_bonds_accepted": 0}, {"atoms": "Si3–N2", "group": "NH(Si)", "length_ang": 1.705, "bond_order": 0.8, "charge": -1.18, "hydrogen_bonds_accepted": 0, "angle_from_the_leaving_atom": 104}, {"atoms": "Si3–N4", "group": "NH(Si)", "length_ang": 1.723, "bond_order": 0.79, "charge": -1.16, "hydrogen_bonds_accepted": 1, "angle_from_the_leaving_atom": 98}, {"atoms": "Si3–N6", "group": "NH(Si)", "length_ang": 1.704, "bond_order": 0.82, "charge": -1.17, "hydrogen_bonds_accepted": 0, "angle_from_the_leaving_atom": 98}, {"atoms": "Si3–O13", "group": "OH₂", "length_ang": 2.515, "bond_order": 0.11, "charge": -0.74, "hydrogen_bonds_accepted": 0, "angle_from_the_leaving_atom": 174}]}, {"point": "intermediate 1", "what": "an adduct", "molecules": "Si₄H₁₆N₄O + NH₄⁺ + 3 H₂O", "free_energy_at_25_C_kJ_per_mol": {"ωB97M-V": 16.7, "PBE0-D3(BJ)": 10.8, "r²SCAN-D4": 2.6, "LC-ωPBE-D3(BJ)": 16.0, "ωB97M-V in C-PCM": 23.7}, "energy_without_thermal_terms_by_ωB97M-V_kJ_per_mol": -92.6, "centre": "Si3", "centre's_charge": 1.71, "centre's_neighbours": [{"atoms": "Si3–N8", "group": "NH₃, which leaves", "length_ang": 2.05, "bond_order": 0.4, "charge": -0.77, "hydrogen_bonds_accepted": 0}, {"atoms": "Si3–N2", "group": "NH(Si)", "length_ang": 1.745, "bond_order": 0.75, "charge": -1.17, "hydrogen_bonds_accepted": 0, "angle_from_the_leaving_atom": 87}, {"atoms": "Si3–N4", "group": "NH(Si)", "length_ang": 1.77, "bond_order": 0.69, "charge": -1.15, "hydrogen_bonds_accepted": 1, "angle_from_the_leaving_atom": 87}, {"atoms": "Si3–N6", "group": "NH(Si)", "length_ang": 1.749, "bond_order": 0.75, "charge": -1.18, "hydrogen_bonds_accepted": 0, "angle_from_the_leaving_atom": 88}, {"atoms": "Si3–O13", "group": "OH", "length_ang": 1.771, "bond_order": 0.53, "charge": -0.87, "hydrogen_bonds_accepted": 1, "angle_from_the_leaving_atom": 177}]}, {"point": "saddle 2", "what": "Between the two ends of its descents, Si3–N8 breaks.", "unstable_mode_per_cm": "107i", "that_mode_mostly_changes": ["Si3–N8"], "free_energy_at_25_C_kJ_per_mol": {"ωB97M-V": 17.3, "PBE0-D3(BJ)": 15.3, "r²SCAN-D4": 5.3, "LC-ωPBE-D3(BJ)": 21.4, "ωB97M-V in C-PCM": 21.1}, "energy_without_thermal_terms_by_ωB97M-V_kJ_per_mol": -80.8, "centre": "Si3", "centre's_charge": 1.74, "centre's_neighbours": [{"atoms": "Si3–N8", "group": "NH₃, which leaves", "length_ang": 2.482, "bond_order": 0.2, "charge": -0.81, "hydrogen_bonds_accepted": 0}, {"atoms": "Si3–N2", "group": "NH(Si)", "length_ang": 1.745, "bond_order": 0.74, "charge": -1.16, "hydrogen_bonds_accepted": 1, "angle_from_the_leaving_atom": 81}, {"atoms": "Si3–N4", "group": "NH(Si)", "length_ang": 1.724, "bond_order": 0.78, "charge": -1.17, "hydrogen_bonds_accepted": 0, "angle_from_the_leaving_atom": 81}, {"atoms": "Si3–N6", "group": "NH(Si)", "length_ang": 1.76, "bond_order": 0.68, "charge": -1.18, "hydrogen_bonds_accepted": 0, "angle_from_the_leaving_atom": 177}, {"atoms": "Si3–O11", "group": "OH", "length_ang": 1.665, "bond_order": 0.69, "charge": -0.87, "hydrogen_bonds_accepted": 1, "angle_from_the_leaving_atom": 81}]}, {"point": "the products' complex", "molecules": "Si₄H₁₂N₃O⁻ + 2 NH₄⁺ + 3 H₂O", "free_energy_at_25_C_kJ_per_mol": {"ωB97M-V": -16.8, "PBE0-D3(BJ)": -33.0, "r²SCAN-D4": -41.7, "LC-ωPBE-D3(BJ)": -21.1, "ωB97M-V in C-PCM": -18.9}, "energy_without_thermal_terms_by_ωB97M-V_kJ_per_mol": -107.2, "centre": "Si3", "centre's_charge": 1.76, "centre's_neighbours": [{"atoms": "Si3–N8", "group": "NH₄, which leaves", "length_ang": 3.85, "bond_order": 0, "charge": -0.63, "hydrogen_bonds_accepted": 0}, {"atoms": "Si3–N2", "group": "NH(Si)", "length_ang": 1.728, "bond_order": 0.75, "charge": -1.19, "hydrogen_bonds_accepted": 0}, {"atoms": "Si3–N4", "group": "NH(Si)", "length_ang": 1.735, "bond_order": 0.71, "charge": -1.2, "hydrogen_bonds_accepted": 0}, {"atoms": "Si3–N6", "group": "NH(Si)", "length_ang": 1.732, "bond_order": 0.73, "charge": -1.19, "hydrogen_bonds_accepted": 0}, {"atoms": "Si3–O12", "group": "O", "length_ang": 1.611, "bond_order": 0.87, "charge": -1.01, "hydrogen_bonds_accepted": 3}]}], "barrier": {"at_25_C_kJ_per_mol": {"ωB97M-V": 64.9, "PBE0-D3(BJ)": 62.4, "r²SCAN-D4": 57.0, "LC-ωPBE-D3(BJ)": 64.9, "ωB97M-V in C-PCM": 70.5}, "range_over_the_methods_kJ_per_mol": 13.5, "that_range_as_percent_of_ωB97M-V's_barrier": 21, "by_ωB97M-V_it_runs": "from the separate reactants to saddle 1", "its_parts_by_ωB97M-V_kJ_per_mol": {"energy_in_a_vacuum": -52.7, "the_continuum": 22.5, "zero_point_energy": 24.2, "thermal_enthalpy": -11.7, "minus_T_times_entropy": 82.6}, "the_same_rise_by_the_structures'_B3LYP-D4_kJ_per_mol": 69.0}, "rates": [{"celsius": 25, "barrier_by_ωB97M-V_kJ_per_mol": 64.9, "log10_of_the_rate_per_second_with_1_mol_per_L_of_etchant": {"ωB97M-V": 1.4, "PBE0-D3(BJ)": 1.9, "r²SCAN-D4": 2.8, "LC-ωPBE-D3(BJ)": 1.4, "ωB97M-V in C-PCM": 0.4}, "log10_of_the_dilute_rate_constant_from_the_separate_reactants_by_ωB97M-V_L_per_mol_s": 1.4}, {"celsius": 80, "barrier_by_ωB97M-V_kJ_per_mol": 79.6, "log10_of_the_rate_per_second_with_1_mol_per_L_of_etchant": {"ωB97M-V": 1.1, "PBE0-D3(BJ)": 1.5, "r²SCAN-D4": 2.3, "LC-ωPBE-D3(BJ)": 1.1, "ωB97M-V in C-PCM": 0.3}}], "net_reaction": {"about": "That bond's reaction with the neutral reagent, between separate molecules in the continuum with no explicit water, each at 1 mol/L but for water, which is pure. Against eight measured equilibria, ωB97M-V's net reactions are 28 kJ/mol (109%) too favourable for the four in which HF replaces a borate's OH, and 6 (47%) off on average for the rest.", "smiles": "N[Si](N[SiH3])(N[SiH3])N[SiH3] + O >> N + O[Si](N[SiH3])(N[SiH3])N[SiH3]", "free_energy_at_25_C_kJ_per_mol": {"ωB97M-V": -50.5, "PBE0-D3(BJ)": -47.7, "r²SCAN-D4": -52.7, "LC-ωPBE-D3(BJ)": -47.5, "CCSD(T)": -50.1, "ωB97M-V in C-PCM": -55.2}, "energy_without_thermal_terms_by_ωB97M-V_kJ_per_mol": -41.2}, "other_saddles_or_held_points": {"about": "These are the structures' own B3LYP-D4 energies, with no thermal terms, above the reactants' complex. None is on the paths above.", "list": [{"between": ["intermediate 1", "an adduct"], "is_a_saddle": true, "energy_kJ_per_mol": 35.5, "changing_bonds_ang": ["N–H 1.47", "O–H 1.21", "O–H 1.20", "O–H 1.09"]}, {"between": ["the reactants' complex", "an adduct"], "is_a_saddle": true, "energy_kJ_per_mol": 44.3, "changing_bonds_ang": ["Si–O 2.30"]}]}, "starts_in_the_search": 9782, "doubts": ["Some of these results are doubtful; see the notes after them."], "series": ["Si–NH₂, with NH₂ or NHSiH₃ on the centre, in which what changes is the number of NHSiH₃ groups on the centre", "Si(NHSiH₃)₃–NH₂ with each etchant"], "structures_ang": {"the separate cluster": ["N -1.683 1.967 0.838", "Si -0.598 0.756 0.290", "N 0.693 1.296 -0.725", "Si 1.184 0.576 -2.216", "N 0.126 0.011 1.661", "Si 1.791 -0.418 1.836", "N -1.451 -0.433 -0.621", "Si -1.485 -2.130 -0.303", "H -1.323 2.717 1.427", "H -2.371 2.342 0.186", "H 1.184 2.150 -0.459", "H 2.419 1.266 -2.667", "H 1.474 -0.873 -2.068", "H 0.166 0.707 -3.294", "H -0.473 -0.176 2.466", "H 2.691 0.764 1.925", "H 2.274 -1.250 0.705", "H 1.926 -1.196 3.094", "H -2.026 -0.116 -1.403", "H -2.265 -2.776 -1.390", "H -2.129 -2.464 0.996", "H -0.123 -2.722 -0.276"], "the reactants' complex": ["Si -2.191 2.153 0.579", "N -0.977 1.076 -0.014", "Si 0.698 1.136 0.345", "N 1.539 1.858 -0.971", "Si 0.823 2.466 -2.422", "N 0.933 2.160 1.709", "Si 1.586 3.762 1.686", "N 1.266 -0.493 0.548", "O 1.317 -4.340 -0.582", "N -2.090 -2.083 1.081", "O 0.244 -3.453 1.779", "O -1.857 -1.419 -1.650", "O 0.812 -1.923 -1.757", "H -3.443 1.874 -0.170", "H -1.820 3.576 0.383", "H -2.469 1.969 2.029", "H -1.307 0.349 -0.653", "H 2.559 1.864 -0.944", "H 0.129 1.412 -3.209", "H -0.175 3.531 -2.145", "H 1.911 3.034 -3.257", "H 0.692 1.790 2.629", "H 1.445 4.324 3.053", "H 3.026 3.795 1.316", "H 0.868 4.640 0.729", "H 1.019 -1.364 -0.944", "H 2.273 -0.591 0.695", "H 1.158 -3.526 -1.121", "H 0.790 -5.033 -1.008", "H -1.231 -2.624 1.353", "H -2.928 -2.628 1.310", "H 0.794 -1.060 1.255", "H -2.113 -1.202 1.606", "H 0.092 -4.208 2.369", "H 0.635 -3.841 0.955", "H -2.070 -1.874 0.055", "H -2.384 -1.896 -2.308", "H -0.912 -1.647 -1.838", "H 1.360 -1.566 -2.473"], "saddle 1": ["Si 0.104 -3.161 1.272", "N -0.199 -2.133 -0.088", "Si -0.675 -0.496 -0.084", "N -0.643 0.263 -1.630", "Si 0.476 -0.012 -2.945", "N -0.319 0.330 1.364", "Si 1.164 0.791 2.140", "N -2.532 -0.581 0.131", "O -3.657 1.993 0.254", "N 3.409 -2.264 -0.498", "O 0.152 3.025 -0.910", "O -1.618 3.600 1.099", "O 1.788 -0.110 -0.416", "H -0.826 -2.797 2.368", "H 1.490 -3.062 1.800", "H -0.128 -4.567 0.860", "H 0.010 -2.542 -0.999", "H -1.567 0.538 -1.971", "H -0.328 0.154 -4.185", "H 1.580 0.974 -2.996", "H 1.035 -1.384 -2.933", "H -1.138 0.649 1.883", "H 1.899 1.891 1.470", "H 0.736 1.310 3.469", "H 2.084 -0.343 2.382", "H -2.792 -1.080 0.990", "H -2.978 -1.091 -0.640", "H -2.990 0.365 0.184", "H -2.957 2.610 0.592", "H 4.319 -2.102 -0.935", "H -0.088 2.098 -1.134", "H 3.593 -2.627 0.440", "H 2.962 -3.021 -1.022", "H -0.942 3.447 0.391", "H 1.055 2.965 -0.562", "H -1.827 4.545 1.048", "H -4.385 2.063 0.890", "H 2.317 0.669 -0.635", "H 2.417 -0.908 -0.444"], "intermediate 1": ["Si 0.338 -0.192 2.709", "N -0.823 -0.612 1.510", "Si -0.556 -1.069 -0.153", "N -0.623 0.154 -1.430", "Si 0.647 0.451 -2.581", "N -0.457 -2.757 -0.600", "Si 0.909 -3.718 -1.024", "N -2.594 -1.212 -0.313", "O -3.572 1.473 0.647", "N 2.964 1.258 0.391", "O -1.078 2.589 -0.060", "O 1.388 3.557 0.712", "O 1.198 -0.846 -0.049", "H 1.407 -1.213 2.876", "H -0.387 -0.071 4.002", "H 1.023 1.105 2.464", "H -1.779 -0.598 1.859", "H -1.535 0.267 -1.872", "H 1.692 1.357 -2.051", "H 1.313 -0.777 -3.082", "H 0.015 1.134 -3.741", "H -1.336 -3.265 -0.683", "H 1.992 -3.614 -0.006", "H 0.467 -5.134 -1.099", "H 1.526 -3.362 -2.331", "H -2.982 -1.924 0.312", "H -2.907 -1.457 -1.257", "H -3.048 -0.319 -0.058", "H -3.642 1.385 1.610", "H 3.616 1.366 -0.393", "H -0.848 1.744 -0.535", "H 2.420 2.146 0.526", "H 3.498 1.051 1.241", "H 0.481 3.234 0.486", "H -1.345 3.201 -0.764", "H 1.336 3.820 1.644", "H -2.708 1.921 0.500", "H 2.296 0.472 0.194", "H 1.696 -1.545 0.399"], "saddle 2": ["Si -0.872 -1.068 -3.281", "N 0.279 -0.299 -2.226", "Si -0.203 0.688 -0.870", "N -0.306 2.399 -1.058", "Si -1.664 3.367 -0.607", "N -1.915 0.292 -0.764", "Si -2.659 -0.796 0.341", "N 2.226 1.201 -0.898", "O 2.451 -1.386 1.207", "N 1.080 -1.433 3.681", "O 0.203 0.092 0.631", "O -0.349 0.947 3.136", "O 1.663 -2.604 -1.074", "H -1.553 -2.202 -2.613", "H -1.915 -0.151 -3.813", "H -0.099 -1.599 -4.435", "H 1.156 -0.056 -2.686", "H 0.529 2.921 -1.314", "H -2.852 3.155 -1.476", "H -2.103 3.142 0.795", "H -1.249 4.789 -0.741", "H -2.543 0.691 -1.459", "H -4.058 -1.022 -0.111", "H -1.973 -2.113 0.398", "H -2.721 -0.282 1.737", "H 2.540 1.739 -1.710", "H -1.302 0.876 3.301", "H 3.362 -1.069 1.119", "H 2.265 -1.930 0.398", "H 0.461 -2.246 3.771", "H 2.812 0.365 -0.857", "H 1.648 -1.518 2.809", "H 2.458 1.758 -0.073", "H -0.244 0.738 2.174", "H 1.092 -0.290 0.794", "H 0.505 -0.558 3.617", "H 1.697 -1.390 4.500", "H 1.009 -3.298 -0.900", "H 1.142 -1.850 -1.443"], "the products' complex": ["Si -1.177 -1.246 3.661", "N -0.946 -0.137 2.361", "Si 0.340 -0.149 1.208", "N 1.701 0.815 1.686", "Si 2.533 1.960 0.704", "N 0.920 -1.781 1.207", "Si 2.575 -2.264 1.258", "N -1.116 2.805 -0.785", "O -2.293 -0.611 -1.345", "N 1.197 -0.406 -2.391", "O -3.553 1.768 -1.881", "O -0.137 0.401 -0.229", "O -1.081 -1.679 -3.566", "H 0.046 -1.410 4.493", "H -2.268 -0.726 4.525", "H -1.564 -2.607 3.199", "H -1.581 0.661 2.336", "H -1.605 -1.395 -2.776", "H 1.718 3.164 0.376", "H 3.741 2.416 1.437", "H 2.957 1.370 -0.593", "H 0.247 -2.524 1.018", "H 3.391 -1.666 0.166", "H 2.622 -3.742 1.110", "H 3.237 -1.903 2.539", "H -2.036 2.611 -1.233", "H -0.670 1.861 -0.520", "H -1.480 -0.262 -0.857", "H -3.189 0.859 -1.740", "H 0.497 -0.942 -2.945", "H 1.554 0.377 -2.947", "H 0.710 -0.044 -1.502", "H 2.012 0.748 2.655", "H 1.981 -1.015 -2.137", "H -3.680 1.846 -2.839", "H -0.513 3.314 -1.438", "H -2.743 -1.202 -0.722", "H -1.253 3.380 0.052", "H -1.097 -2.648 -3.547"]}, "notes_on_the_results": {"doubts": ["For saddle 1: the surface is so flat that the vibrations don't confirm it as a saddle."]}, "run_times": ["search by a learned potential (OrbMol-v2) plus a model of solvation (39 atoms): 885 s on 32 vCPUs (AMD EPYC).", "convergence of saddles, with the descents to their ends, by B3LYP-D4 in C-PCM water, in PySCF, 5 runs (39 atoms): 1,480 to 2,197 s each on 16 vCPUs (AMD EPYC, Intel Xeon).", "relaxation of the lowest candidates by B3LYP-D4 in C-PCM water, in PySCF, 3 runs (39 atoms): 828 to 1,645 s each on 16 vCPUs (AMD EPYC, Intel Xeon).", "vibrations by B3LYP-D4 in C-PCM water, in PySCF, 5 runs (39 atoms): 1,568 to 3,023 s each on 32 vCPUs (AMD EPYC, Intel Xeon).", "def2-TZVPD single points in PySCF, in four functionals in SMD water, and in ωB97M-V also in C-PCM and a vacuum, 8 runs (39 atoms): 880 to 1,432 s each on 8 vCPUs (AMD EPYC, Intel Xeon).", "search by a learned potential (OrbMol-v2) plus a model of solvation, 3 runs (17 to 22 atoms): 337 to 461 s each on 16 vCPUs (AMD EPYC, Intel Xeon).", "relaxation of the lowest candidates by B3LYP-D4 in C-PCM water, in PySCF, 2 runs (21 to 22 atoms): 268 to 413 s each on 8 vCPUs (AMD EPYC).", "vibrations by B3LYP-D4 in C-PCM water, in PySCF, 2 runs (21 to 22 atoms): 444 to 590 s each on 16 vCPUs (AMD EPYC).", "relaxation of the lowest candidates by B3LYP-D4 in C-PCM water, in PySCF, 3 runs (3 to 17 atoms): 17 to 159 s each on 4 vCPUs (AMD EPYC, Intel Xeon).", "vibrations by B3LYP-D4 in C-PCM water, in PySCF, 3 runs (3 to 17 atoms): 7 to 412 s each on 4 vCPUs (AMD EPYC).", "search by a learned potential (OrbMol-v2) plus a model of solvation, 2 runs (3 to 4 atoms): 10 to 14 s each on 4 vCPUs (AMD EPYC).", "def2-TZVPD single points in PySCF, in four functionals in SMD water, and in ωB97M-V also in C-PCM and a vacuum, 5 runs (3 to 22 atoms): 14 to 417 s each on 4 vCPUs (AMD EPYC)."]}